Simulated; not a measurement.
{"formula": "Y2IrPd", "space_group": "P4/mmm", "property": "plasma frequency and Fermi velocity", "method": {"name": "r²SCAN", "program": "The DFT code and BoltzTraP2 26.3.1", "known_error": "In our tests on 28 metals, its plasma frequencies missed the measured ones by 13% in the median and were mostly too high, most of all in the magnets Fe and FeSn, at 1.7 and 2.6 times the measured."}, "notes": ["BoltzTraP2 interpolated the bands from 550 irreducible k-points. The sums over the Fermi surface are at 300 K, without spin–orbit coupling. The plasma frequency is Drude's, unscreened. All electrons are taken to have one mean free path λ, which isn't calculated. Correlations that make electrons heavier are left out."], "structure": {"cell": {"a": 3.433, "c": 7.027}, "sites": [["Y", "2g", 0, 0, 0.2406], ["Ir", "1c", 0.5, 0.5, 0], ["Pd", "1d", 0.5, 0.5, 0.5]], "relaxed_in": "r²SCAN", "starting_structure": "a calculated one from the Alexandria database"}, "values": {"plasma_frequency_eV": 5.6, "rms_fermi_velocity_1e5_m_per_s": 6.21, "resistivity_times_mean_free_path_1e-16_ohm_m2": 10.9, "lowest_plasma_frequency_eV": 5.44, "highest_plasma_frequency_eV": 5.91, "resistivity_times_mean_free_path_along_best_axis_1e-16_ohm_m2": 10.8, "resistivity_times_mean_free_path_along_worst_axis_1e-16_ohm_m2": 10.9}, "ground_state": {"method": "r²SCAN", "program": "dft", "energy_above_hull_meV_per_atom": 29, "magnetic_order": "none"}, "notes_on_the_results": {"notes": ["The plasma frequency is 5.44 eV in the ab plane and 5.91 along c, with a root mean square of 5.60. On their own k-mesh, these sums have 0.65 states per eV and atom at the Fermi level.", "The resistivity times λ is 10.8 × 10⁻¹⁶ Ω m² in the ab plane and 10.9 along c, with a harmonic mean of 10.9.", "The remaining notes are on the crystal's structure and ground state.", "The crystal lies 29 meV per atom above another structure of this formula, one from the Materials Project in space group Fm-3m."]}, "run_times": {"this_property": ["r²SCAN single point with band energies, 5 runs (4 atoms, 512 k-points): from 10 s (bands at 105 k-points) to 15 s (bands at 550 k-points) on 4 vCPUs (AMD EPYC), summing to 59 s.", "BoltzTraP2, band interpolation and Boltzmann transport, 3 runs (4 atoms): from 10 s (4 bands, 105 irreducible k-points) to 15 s (6 bands, 234 irreducible k-points) on 4 vCPUs (Intel Xeon), summing to 38 s.", "Together these used 6.5 vCPU-minutes."]}}